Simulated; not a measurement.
{"reaction": "AlMe2(SiMe3) → AlMe2 + SiMe3", "what": "Loss of SiMe3 from dimethyl(trimethylsilyl)aluminium as a radical, in the gas", "ligands": {"Me": "methyl", "SiMe3": "trimethylsilyl"}, "about": "Each species is calculated as one uncharged molecule in vacuum, in its lowest form found, whatever its form in a real solid, liquid or vapour. Molecules are chosen to fill series, and some have never been made.", "series": ["Loss of SiMe3 from MMe2(SiMe3) as a radical, in the gas", "Loss of X from AlMe2X as a radical, in the gas", "Loss of SiMe3 from Al(SiMe3)Z2 as a radical, in the gas"], "method": {"program": "The DFT code, in Gaussian basis sets, with all electrons and scalar relativity (X2C).", "structures": "Shapes, conformers and spins were searched with the learned potential OrbMol-v2. The lowest few of each spin were then relaxed in PBE0-D3(BJ), which also gave the harmonic vibrations. That used x2c-TZVPPall on C and H, and the energies' basis on other atoms.", "energies": "Single points on those structures, each with a search for lower electronic states, in x2c-TZVPPall (quadruple zeta from K on) with added diffuse functions, and with no counterpoise correction. Open shells are unrestricted, and so is a singlet where that lowers it. Each species has the spin that is lowest in ωB97M-V, which is the main method. ωB97M(2) is a double hybrid.", "CCSD(T)": "On restricted Hartree–Fock orbitals, in x2c-TZVPPall, plus MP2's change on going to x2c-QZVPPall with added diffuse functions. Hf to Hg instead have cc-pwCVTZ-PP and cc-pwCVQZ-PP, with core potentials. The valence is correlated, with any shells just under it, and the rest is frozen. It isn't extrapolated to a complete basis.", "thermal_terms": "An ideal gas at 1 bar, of rigid rotors with PBE0-D3(BJ)'s unscaled harmonic vibrations. The entropy of modes under about 100 cm⁻¹ is damped by Grimme's formula. Only one conformer counts, so entropies and free energies of floppy molecules are rough. All the methods share these terms, and the spin–orbit shift.", "charges_and_bond_orders": "Intrinsic charges and spin populations come from the DFT code's own form of intrinsic atomic orbitals, and bond orders are Wiberg–Mayer indices in similar orbitals.", "spin_orbit_coupling": "Only degenerate radicals' first-order lowering is counted, from their PBE0 orbitals, or for a free atom from the DFT code's built-in PBE atom."}, "check_against_measurements": "This reaction counts as unchecked, as the check had too few cases like it. On 36 measured main-group bond enthalpies (nearly all to H, halogens or alkyls, and none of them to Ga or In), ωB97M-V is off by a mean of 10 kJ/mol (3.1%), and passes the marks that were set beforehand.", "check_of_the_search": "Of 139 random reactions that were searched again, with 2.5 times the effort and other random starts, 0 of 263 species and 2 of 32 saddles came out over 4 kJ/mol lower. The largest fall in a barrier was 41 kJ/mol (13%). The reaction enthalpies moved by a mean of 0.1 kJ/mol (0.04%). That leaves out 1 whose repeat hadn't ended.", "products_less_reactants": {"enthalpy_at_298_K_kJ_per_mol": {"ωB97M-V": 293.1, "PBE0-D3(BJ)": 272.6, "r²SCAN-D4": 260.7, "ωB97M(2)": 287.1, "CCSD(T)": 287.7}, "agreement": "The 5 values agree on its sign. They span 32 kJ/mol, or 11% of ωB97M-V's.", "its_parts_kJ_per_mol": {"ωB97M-V electronic energy": 300.5, "spin–orbit shift": 0.0, "PBE0-D3(BJ) zero-point energy": -6.8, "heating to 298 K": -0.6}, "PBE0-D3(BJ)_entropy_at_298_K_J_per_mol_K": 146, "ωB97M-V_Gibbs_energy_at_1_bar_kJ_per_mol": {"298 K": 250, "500 K": 218, "700 K": 187}, "D3(BJ)_dispersion's_part_of_PBE0's_value_kJ_per_mol": 9.9}, "the_broken_bond_in_PBE0-D3(BJ)": {"ligand": "SiMe3", "distances_Å": {"Al–Si": 2.473}, "bond_order": 0.9, "relaxed_force_constant_N_per_m": 124, "ligand's_intrinsic_charge_e": -0.1, "ligand's_Bader_charge_e": -0.63, "electronic_energy_to_part_the_unrelaxed_fragments_kJ_per_mol": 282, "their_relaxation_afterwards_kJ_per_mol": {"the rest": 0, "the ligand": -2}}, "ceilings_on_the_rate": {"method": "A rough ceiling, as no path was searched: the equilibrium constant, times the rate at which the two products would rejoin if every collision of hard spheres 5 Å across did so, and at most kT/h. A barrier to rejoining, a change of spin or the need to line up makes the real rate lower, perhaps by powers of ten. It's the forward rate alone, in the high-pressure limit, so a small molecule at a reactor's pressure can be far slower, and a surface far faster. The rates aren't checked against measurements, and an error of 10 kJ/mol changes one 8-fold at 300 °C. The methods share their entropies, whose error can be tenfold too, and isn't in the spread.", "200 °C": {"log10_of_the_rate_per_s": {"ωB97M-V": -14.7, "PBE0-D3(BJ)": -12.4, "r²SCAN-D4": -11.1, "ωB97M(2)": -14.0, "CCSD(T)": -14.1}, "spread_across_methods_in_powers_of_ten": 3.6, "in_ωB97M-V": {"set_by": "the products' parting", "ΔH_kJ_per_mol": 291, "log10_of_the_prefactor_of_exp(−ΔH/RT)_per_s": 17.4}}, "300 °C": {"log10_of_the_rate_per_s": {"ωB97M-V": -9.0, "PBE0-D3(BJ)": -7.2, "r²SCAN-D4": -6.1, "ωB97M(2)": -8.5, "CCSD(T)": -8.5}, "spread_across_methods_in_powers_of_ten": 3.0, "in_ωB97M-V": {"set_by": "the products' parting", "ΔH_kJ_per_mol": 289, "log10_of_the_prefactor_of_exp(−ΔH/RT)_per_s": 17.4}}, "400 °C": {"log10_of_the_rate_per_s": {"ωB97M-V": -5.0, "PBE0-D3(BJ)": -3.5, "r²SCAN-D4": -2.5, "ωB97M(2)": -4.6, "CCSD(T)": -4.6}, "spread_across_methods_in_powers_of_ten": 2.5, "in_ωB97M-V": {"set_by": "the products' parting", "ΔH_kJ_per_mol": 288, "log10_of_the_prefactor_of_exp(−ΔH/RT)_per_s": 17.3}}}, "species": [{"species": "AlMe2(SiMe3)", "name": "dimethyl(trimethylsilyl)aluminium", "formula": "C5H15AlSi", "spin": "singlet", "starts_relaxed": {"by the learned potential": 24, "by DFT, until clearly higher": 1}, "in_PBE0-D3(BJ)": {"bonds_to_the_centre": [{"ligand": "Me", "count": 2, "distances_Å": {"Al–C": 1.963}, "bond_order": 0.84, "relaxed_force_constant_N_per_m": 219, "ligand's_intrinsic_charge_e": -0.38}, {"ligand": "SiMe3", "count": 1, "distances_Å": {"Al–Si": 2.473}, "bond_order": 0.9, "relaxed_force_constant_N_per_m": 124, "ligand's_intrinsic_charge_e": -0.1}], "angles_degrees": {"C–Al–C": [117], "C–Al–Si": [121, 122]}, "centre's_charge_e": {"intrinsic": 0.87, "Bader": 2.16}, "dipole_moment_D": 0.04, "highest_filled_level_eV": -6.38, "orbital_gap_eV": 5.22, "zero_point_energy_kJ_per_mol": 476.7, "entropy_at_298_K_J_per_mol_K": 503, "strongest_harmonic_infrared_bands_[cm⁻¹,km/mol]": [[696, 65], [738, 185], [852, 86], [870, 94], [3125, 56]], "atoms_Å": "Al 0.000 0.000 0.000; C -0.251 1.947 -0.010; H -1.249 2.207 -0.379; H 0.478 2.484 -0.619; H -0.191 2.347 1.009; C -1.264 -1.062 1.062; H -1.251 -0.745 2.111; H -1.062 -2.134 1.037; H -2.289 -0.906 0.710; C 2.087 -2.855 -0.824; Si 1.825 -1.048 -1.299; C 3.454 -0.128 -1.037; C 1.434 -0.987 -3.147; H 1.181 -3.443 -0.987; H 2.360 -2.955 0.229; H 2.888 -3.300 -1.422; H 3.364 0.924 -1.316; H 3.776 -0.170 0.006; H 4.245 -0.571 -1.648; H 1.298 0.040 -3.493; H 2.254 -1.428 -3.721; H 0.525 -1.544 -3.385"}}, {"species": "AlMe2", "name": "dimethylaluminium", "formula": "C2H6Al", "spin": "doublet", "⟨S²⟩_in_ωB97M-V": 0.751, "starts_relaxed": {"by the learned potential": 16, "by DFT, until clearly higher": 1}, "in_PBE0-D3(BJ)": {"bonds_to_the_centre": [{"ligand": "Me", "count": 2, "distances_Å": {"Al–C": 1.969}, "bond_order": 0.87, "relaxed_force_constant_N_per_m": 207, "ligand's_intrinsic_charge_e": -0.38}], "angles_degrees": {"C–Al–C": [118]}, "centre's_charge_e": {"intrinsic": 0.76, "Bader": 1.49}, "centre's_intrinsic_spin_population": 0.82, "dipole_moment_D": 0.43, "highest_filled_level_eV": -4.98, "orbital_gap_eV": 3.22, "zero_point_energy_kJ_per_mol": 182.5, "entropy_at_298_K_J_per_mol_K": 312, "strongest_harmonic_infrared_bands_[cm⁻¹,km/mol]": [[672, 60], [738, 74], [1185, 15], [3021, 20], [3096, 20]], "atoms_Å": "Al 0.000 0.000 0.000; C 1.318 0.238 1.444; H 0.907 0.658 2.362; H 1.767 -0.732 1.685; H 2.128 0.891 1.100; C 0.656 -0.666 -1.733; H 1.182 -1.616 -1.586; H -0.125 -0.820 -2.479; H 1.383 0.043 -2.143"}}, {"species": "SiMe3", "name": "trimethylsilyl radical", "formula": "C3H9Si", "smiles": "C[Si](C)C", "spin": "doublet", "⟨S²⟩_in_ωB97M-V": 0.751}], "run_times": ["search over shapes, conformers and spins, with the learned potential OrbMol-v2, 3 runs (9 to 22 atoms): 19 to 91 s each on 4 vCPUs (AMD EPYC).", "PBE0-D3(BJ) relaxations and vibrations, in the DFT code (22 atoms): 140 s on 8 vCPUs (AMD EPYC).", "single points in four functionals, with PBE0's charges and bond orders, in the DFT code (22 atoms): 129 s on 8 vCPUs (AMD EPYC).", "PBE0-D3(BJ) relaxations and vibrations, in the DFT code, 2 runs (9 to 13 atoms): 30 to 36 s each on 4 vCPUs (AMD EPYC).", "single points in four functionals, with PBE0's charges and bond orders, in the DFT code, 2 runs (9 to 13 atoms): 38 to 47 s each on 4 vCPUs (AMD EPYC).", "CCSD(T) in a triple-zeta basis, and MP2 in a quadruple-zeta one, in the DFT code, 2 runs (13 to 22 atoms): 49 to 342 s each on 16 vCPUs (AMD EPYC, Intel Xeon).", "CCSD(T) in a triple-zeta basis, and MP2 in a quadruple-zeta one, in the DFT code (9 atoms): 18 s on 8 vCPUs (AMD EPYC).", "PBE0-D3(BJ) single points of the two unrelaxed fragments, in the DFT code (9 atoms): 10 s on 4 vCPUs (AMD EPYC)."]}